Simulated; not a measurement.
{"reaction": "In(nPr)Cl2 → InHCl2 + propene", "what": "β-Hydride elimination from nPr in dichloro(propyl)indium, in the gas", "ligands": {"nPr": "propyl"}, "about": "Each species is calculated as one uncharged molecule in vacuum, in its lowest form found, whatever its form in a real solid, liquid or vapour. Molecules are chosen to fill series, and some have never been made.", "series": ["β-Hydride elimination from nPr in M(nPr)Cl2, in the gas", "β-Hydride elimination from X in InCl2X, in the gas", "β-Hydride elimination from nPr in In(nPr)Z2, in the gas"], "method": {"program": "The DFT code, in Gaussian basis sets, with all electrons and scalar relativity (X2C).", "structures": "Shapes, conformers and spins were searched with the learned potential OrbMol-v2. The lowest few of each spin were then relaxed in PBE0-D3(BJ), which also gave the harmonic vibrations. That used x2c-TZVPPall on C and H, and the energies' basis on other atoms.", "energies": "Single points on those structures, each with a search for lower electronic states, in x2c-TZVPPall (quadruple zeta from K on) with added diffuse functions, and with no counterpoise correction. Open shells are unrestricted, and so is a singlet where that lowers it. Each species has the spin that is lowest in ωB97M-V, which is the main method. ωB97M(2) is a double hybrid.", "CCSD(T)": "On restricted Hartree–Fock orbitals, in x2c-TZVPPall, plus MP2's change on going to x2c-QZVPPall with added diffuse functions. Hf to Hg instead have cc-pwCVTZ-PP and cc-pwCVQZ-PP, with core potentials. The valence is correlated, with any shells just under it, and the rest is frozen. It isn't extrapolated to a complete basis.", "thermal_terms": "An ideal gas at 1 bar, of rigid rotors with PBE0-D3(BJ)'s unscaled harmonic vibrations. The entropy of modes under about 100 cm⁻¹ is damped by Grimme's formula. Only one conformer counts, so entropies and free energies of floppy molecules are rough. All the methods share these terms, and the spin–orbit shift.", "charges_and_bond_orders": "Intrinsic charges and spin populations come from the DFT code's own form of intrinsic atomic orbitals, and bond orders are Wiberg–Mayer indices in similar orbitals.", "spin_orbit_coupling": "Its shift is that of self-consistent two-component PBE0, in a triple-zeta basis with spin–orbit core potentials on heavy atoms. A light degenerate radical has its first-order lowering instead, and a free F, Cl or Br atom has its hydride's shift plus that lowering (an atom's from the DFT code's built-in PBE atom)."}, "check_against_measurements": "This kind of step is unchecked, as the check had no such case. On 16 measured enthalpies of reductive elimination (of H2, CH4, SiH4 or a halogen, mostly from groups 13 and 14), ωB97M-V is off by a mean of 11 kJ/mol (3.7%), and passes the marks that were set beforehand.", "check_of_the_search": "Of 139 random reactions that were searched again, with 2.5 times the effort and other random starts, 0 of 263 species and 2 of 32 saddles came out over 4 kJ/mol lower. The largest fall in a barrier was 41 kJ/mol (13%). The reaction enthalpies moved by a mean of 0.1 kJ/mol (0.04%). That leaves out 1 whose repeat hadn't ended.", "products_less_reactants": {"enthalpy_at_298_K_kJ_per_mol": {"ωB97M-V": 105.2, "PBE0-D3(BJ)": 118.1, "r²SCAN-D4": 110.1, "ωB97M(2)": 109.7, "CCSD(T)": 108.6}, "agreement": "The 5 values agree on its sign. They span 13 kJ/mol, or 12% of ωB97M-V's.", "its_parts_kJ_per_mol": {"ωB97M-V electronic energy": 124.1, "spin–orbit shift": 0.0, "PBE0-D3(BJ) zero-point energy": -19.9, "heating to 298 K": 1.0}, "PBE0-D3(BJ)_entropy_at_298_K_J_per_mol_K": 159, "ωB97M-V_Gibbs_energy_at_1_bar_kJ_per_mol": {"298 K": 58, "500 K": 23, "700 K": -13}, "D3(BJ)_dispersion's_part_of_PBE0's_value_kJ_per_mol": 11.3}, "barrier": {"path": "One step, in the reactant's spin, in which a hydrogen moves from the ligand's β carbon to the centre, through a four-membered ring. No other mechanism was searched, and one may be faster.", "search": "It's the lowest found in 16 tries with the learned potential OrbMol-v2, refined in PBE0-D3(BJ). It was followed downhill to both sides in PBE0-D3(BJ) too.", "check_against_measurements": "This reaction counts as unchecked, as the check had too few cases like it. A check on 9 measured activation energies (of β-hydride elimination from alkyls of B, Al and Ga, and of the decay of SiH4, Si2H6 and GeH4) missed its marks, as only 5 gave a saddle in PBE0. With ωB97M-V added for such saddles, 9 of the same cases give one, and ωB97M-V is off by a mean of 10 kJ/mol (6.3%), and most on Si2H6, whose saddle lies under its products. Its changes between like molecules are 83% off, and too few are clear for a verdict.", "from_the_separate_reactants_to_the_saddle_without_tunnelling": {"enthalpy_at_298_K_kJ_per_mol": {"ωB97M-V": 187.7, "PBE0-D3(BJ)": 187.3, "r²SCAN-D4": 177.9, "ωB97M(2)": 189.6, "CCSD(T)": 192.4}, "agreement": "The 5 values agree on its sign. They span 15 kJ/mol, or 8% of ωB97M-V's.", "its_parts_kJ_per_mol": {"ωB97M-V electronic energy": 204.7, "spin–orbit shift": 0.0, "PBE0-D3(BJ) zero-point energy": -15.7, "heating to 298 K": -1.4}, "PBE0-D3(BJ)_entropy_at_298_K_J_per_mol_K": -14, "ωB97M-V_Gibbs_energy_at_1_bar_kJ_per_mol": {"298 K": 192, "500 K": 193, "700 K": 195}, "D3(BJ)_dispersion's_part_of_PBE0's_value_kJ_per_mol": -1.3}, "saddle_in_PBE0-D3(BJ)": {"imaginary_wavenumber_cm⁻¹": 947, "breaking": [{"bond": "C–H", "length_Å": 1.699, "order": 0.32}, {"bond": "In–C", "length_Å": 2.262, "order": 0.51}], "forming": [{"bond": "In–H", "length_Å": 1.859, "order": 0.48}], "moving_hydrogen's_intrinsic_charge_e": -0.15, "centre's_intrinsic_charge_e": 0.91, "atoms_Å": "In 0.000 0.000 0.000; C -0.484 -1.622 2.959; C -0.811 -1.772 1.512; C -1.828 -0.976 0.907; H -1.286 -2.112 3.520; H -0.466 -0.573 3.256; H 0.464 -2.087 3.222; H 0.758 -1.380 0.989; H -0.624 -2.751 1.081; H -2.324 -0.246 1.536; H -2.419 -1.424 0.117; Cl 0.476 2.001 1.085; Cl 0.255 -0.356 -2.276"}}, "rates": {"method": "Transition-state theory for this one path, with no tunnelling or recrossing. It's capped where the step or its reverse would outrun the collisions of hard spheres 5 Å across. It's the forward rate alone, in the high-pressure limit, so a small molecule at a reactor's pressure can be far slower, and a surface far faster. The rates aren't checked against measurements, and an error of 10 kJ/mol changes one 8-fold at 300 °C. The methods share their entropies, whose error can be tenfold too, and isn't in the spread.", "200 °C": {"log10_of_the_rate_per_s": {"ωB97M-V": -8.3, "PBE0-D3(BJ)": -8.3, "r²SCAN-D4": -7.3, "ωB97M(2)": -8.6, "CCSD(T)": -8.9}, "spread_across_methods_in_powers_of_ten": 1.6, "in_ωB97M-V": {"set_by": "the saddle", "ΔH_kJ_per_mol": 188, "log10_of_the_prefactor_of_exp(−ΔH/RT)_per_s": 12.4}}, "300 °C": {"log10_of_the_rate_per_s": {"ωB97M-V": -4.6, "PBE0-D3(BJ)": -4.6, "r²SCAN-D4": -3.7, "ωB97M(2)": -4.8, "CCSD(T)": -5.0}, "spread_across_methods_in_powers_of_ten": 1.3, "in_ωB97M-V": {"set_by": "the saddle", "ΔH_kJ_per_mol": 188, "log10_of_the_prefactor_of_exp(−ΔH/RT)_per_s": 12.5}}, "400 °C": {"log10_of_the_rate_per_s": {"ωB97M-V": -1.9, "PBE0-D3(BJ)": -1.9, "r²SCAN-D4": -1.2, "ωB97M(2)": -2.1, "CCSD(T)": -2.3}, "spread_across_methods_in_powers_of_ten": 1.1, "in_ωB97M-V": {"set_by": "the saddle", "ΔH_kJ_per_mol": 188, "log10_of_the_prefactor_of_exp(−ΔH/RT)_per_s": 12.6}}}, "species": [{"species": "In(nPr)Cl2", "name": "dichloro(propyl)indium", "formula": "C3H7Cl2In", "spin": "singlet", "starts_relaxed": {"by the learned potential": 32, "by DFT, until clearly higher": 3}, "in_PBE0-D3(BJ)": {"bonds_to_the_centre": [{"ligand": "nPr", "count": 1, "distances_Å": {"In–C": 2.147}, "bond_order": 0.85, "relaxed_force_constant_N_per_m": 187, "ligand's_intrinsic_charge_e": -0.18}, {"ligand": "Cl", "count": 2, "distances_Å": {"In–Cl": 2.327}, "bond_order": 0.9, "relaxed_force_constant_N_per_m": 200, "ligand's_intrinsic_charge_e": -0.38}], "angles_degrees": {"C–In–Cl": [122, 127], "Cl–In–Cl": [111]}, "centre's_charge_e": {"intrinsic": 0.96, "Bader": 1.43}, "dipole_moment_D": 4.34, "highest_filled_level_eV": -8.12, "orbital_gap_eV": 6.51, "zero_point_energy_kJ_per_mol": 250.6, "entropy_at_298_K_J_per_mol_K": 418, "strongest_harmonic_infrared_bands_[cm⁻¹,km/mol]": [[343, 29], [360, 78], [3033, 34], [3099, 38], [3128, 29]], "atoms_Å": "In 0.000 0.000 0.000; C 2.533 -0.224 -2.267; C 2.860 0.491 -0.969; C 2.132 -0.088 0.233; H 3.118 0.167 -3.100; H 1.478 -0.097 -2.535; H 2.734 -1.296 -2.190; H 2.631 1.555 -1.070; H 3.939 0.429 -0.785; H 2.362 0.448 1.156; H 2.379 -1.139 0.393; Cl -1.572 -1.449 0.918; Cl -1.029 1.676 -1.258"}}, {"species": "InHCl2", "name": "dichlorohydridoindium", "formula": "HCl2In", "spin": "singlet", "starts_relaxed": {"by the learned potential": 16, "by DFT, until clearly higher": 3}, "in_PBE0-D3(BJ)": {"bonds_to_the_centre": [{"ligand": "H", "count": 1, "distances_Å": {"In–H": 1.695}, "bond_order": 0.89, "relaxed_force_constant_N_per_m": 211, "ligand's_intrinsic_charge_e": -0.16}, {"ligand": "Cl", "count": 2, "distances_Å": {"In–Cl": 2.314}, "bond_order": 0.92, "relaxed_force_constant_N_per_m": 215, "ligand's_intrinsic_charge_e": -0.38}], "angles_degrees": {"Cl–In–Cl": [112], "Cl–In–H": [124]}, "centre's_charge_e": {"intrinsic": 0.91, "Bader": 1.44}, "dipole_moment_D": 2.55, "highest_filled_level_eV": -8.94, "orbital_gap_eV": 6.95, "zero_point_energy_kJ_per_mol": 21.4, "entropy_at_298_K_J_per_mol_K": 312, "strongest_harmonic_infrared_bands_[cm⁻¹,km/mol]": [[360, 161], [378, 42], [465, 40], [1901, 87]], "atoms_Å": "In 0.000 0.000 0.000; H -1.133 -0.720 -1.036; Cl 2.252 -0.532 0.026; Cl -0.516 1.632 1.557"}}, {"species": "propene", "name": "propene", "formula": "C3H6", "smiles": "C=CC", "spin": "singlet"}], "run_times": ["search over shapes, conformers and spins, with the learned potential OrbMol-v2, 3 runs (4 to 13 atoms): 15 to 70 s each on 4 vCPUs (AMD EPYC).", "PBE0-D3(BJ) relaxations and vibrations, in the DFT code (13 atoms): 216 s on 8 vCPUs (AMD EPYC).", "single points in four functionals, with PBE0's charges and bond orders, in the DFT code, 2 runs (13 atoms): 88 to 95 s each on 8 vCPUs (AMD EPYC).", "PBE0-D3(BJ) relaxations and vibrations, in the DFT code, 2 runs (4 to 9 atoms): 12 to 104 s each on 4 vCPUs (AMD EPYC).", "single points in four functionals, with PBE0's charges and bond orders, in the DFT code, 2 runs (4 to 9 atoms): 27 to 60 s each on 4 vCPUs (AMD EPYC).", "PBE0 single points without and with spin–orbit coupling, in the DFT code, 4 runs (4 to 13 atoms): 4 to 15 s each on 4 vCPUs (AMD EPYC).", "CCSD(T) in a triple-zeta basis, and MP2 in a quadruple-zeta one, in the DFT code, 2 runs (13 atoms): 94 to 111 s each on 16 vCPUs (AMD EPYC).", "CCSD(T) in a triple-zeta basis, and MP2 in a quadruple-zeta one, in the DFT code, 2 runs (4 to 9 atoms): 7 to 13 s each on 8 vCPUs (AMD EPYC).", "search for the saddle point, with the learned potential OrbMol-v2 (13 atoms): 138 s on 4 vCPUs (AMD EPYC).", "PBE0-D3(BJ) saddle search and vibrations, in the DFT code (13 atoms): 461 s on 8 vCPUs (AMD EPYC)."]}